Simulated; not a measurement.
{"formula": "MoTe2", "space_group": "R3m", "property": "Seebeck coefficient against doping and temperature", "of": {"carriers": "electrons"}, "method": {"name": "Boltzmann equation at a constant relaxation time, on HSE06's bands with spin–orbit coupling, as our own script fitted them to its levels and r²SCAN's", "program": "The DFT code and BoltzTraP2 26.3.1", "known_error": "In our tests on 16 doped crystals with gaps under 1 eV in r²SCAN, it missed 66 measured coefficients by 20 μV/K in the median, and nine in ten by under 70."}, "notes": ["BoltzTraP2 interpolated the bands from 389 k-points that symmetry leaves distinct, and misses further points near the edges by about 1 meV.", "Each mass is that of one parabolic band with as many electrons and the same conductivity or Seebeck coefficient. Those are of the electrons alone, and count the undoped crystal's own among them.", "The values without an axis are for grains of all orientations side by side.", "While one sign of carrier conducts, the coefficient depends on how the relaxation time changes with energy, and not on its length. The second set of values has scattering in proportion to the density of states, which in doped crystals missed measurements by more, nearly always falling short, and sometimes had the wrong sign.", "Doping only moves the Fermi level in the static crystal's bands, which is crude at 10²¹ per cm³. Phonon drag and polarons are left out, and whether the crystal can be so doped or so heated isn't calculated.", "The remaining notes are on the crystal's structure and ground state.", "Without spin–orbit coupling, a narrow gap in r²SCAN+rVV10 of a compound of Sb, Te, Hg or Tl can be too wide as well as too narrow."], "caution": "Some of these results are doubtful; see the notes after them.", "values": {"net_doping_per_cm3": [1e+18, 1e+19, 1e+20, 1e+21], "seebeck_coefficient_microvolt_per_K": {"300 K": [-566, -375, -211, -75], "600 K": [-696, -498, -305, -133], "900 K": [-699, -554, -358, -172]}, "seebeck_coefficient_with_scattering_by_density_of_states_microvolt_per_K": {"300 K": [-399, -211, -89, -28], "600 K": [-567, -371, -192, -69], "900 K": [-600, -454, -264, -104]}, "seebeck_coefficient_by_axis_microvolt_per_K": {"a": {"300 K": [-572, -381, -215, -74], "600 K": [-696, -499, -305, -129], "900 K": [-681, -551, -355, -168]}, "c": {"300 K": [-554, -363, -200, -77], "600 K": [-695, -497, -306, -143], "900 K": [-741, -562, -366, -184]}}, "conductivity_over_relaxation_time_1e18_per_ohm_m_s": {"300 K": [0.052, 0.52, 4.8, 39], "600 K": [0.041, 0.41, 4.0, 34], "900 K": [0.037, 0.34, 3.4, 30]}, "conductivity_over_relaxation_time_by_axis_1e18_per_ohm_m_s": {"a": {"300 K": [0.053, 0.52, 5.0, 42], "600 K": [0.043, 0.43, 4.2, 36], "900 K": [0.039, 0.35, 3.5, 31]}, "c": {"300 K": [0.051, 0.5, 4.4, 33], "600 K": [0.038, 0.38, 3.6, 31], "900 K": [0.033, 0.32, 3.1, 28]}}, "undoped_seebeck_coefficient_microvolt_per_K": {"600 K": -293, "900 K": -194}, "undoped_seebeck_coefficient_with_scattering_by_density_of_states_microvolt_per_K": {"600 K": -362, "900 K": -134}, "undoped_seebeck_coefficient_by_axis_microvolt_per_K": {"a": {"600 K": -138, "900 K": -76}, "c": {"600 K": -841, "900 K": -610}}, "undoped_conductivity_over_relaxation_time_1e18_per_ohm_m_s": {"600 K": 0.00015, "900 K": 0.013}, "undoped_conductivity_over_relaxation_time_by_axis_1e18_per_ohm_m_s": {"a": {"600 K": 0.00018, "900 K": 0.015}, "c": {"600 K": 9.9e-05, "900 K": 0.0084}}, "undoped_carriers_of_each_sign_per_cm3": {"600 K": 2200000000000000.0, "900 K": 2.2e+17}, "fermi_level_above_the_conduction_band_bottom_eV": {"300 K": [-0.08, -0.03, 0.05, 0.16], "600 K": [-0.26, -0.14, -0.02, 0.14], "900 K": [-0.46, -0.29, -0.11, 0.1]}, "conductivity_mass_in_electron_masses": {"300 K": [0.54, 0.55, 0.59, 0.72], "600 K": [0.68, 0.68, 0.7, 0.82], "900 K": [0.82, 0.82, 0.84, 0.94]}, "seebeck_mass_in_electron_masses": {"300 K": [1.8, 1.8, 2.3, 2.6], "600 K": [2.4, 2.4, 2.5, 2.6], "900 K": [2.5, 2.5, 2.5, 2.5]}, "highest_power_factor_over_relaxation_time_1e10_W_per_m_K2_s": {"300 K": 27, "600 K": 63, "900 K": 89}, "doping_at_that_power_factor_per_cm3": {"300 K": 3e+20, "600 K": 7e+20, "900 K": 1e+21}, "seebeck_coefficient_at_that_power_factor_microvolt_per_K": {"300 K": -134, "600 K": -154, "900 K": -172}, "gap_of_these_bands_eV": 1.18}, "structure": {"cell": {"a": 3.546, "c": 21.336}, "sites": [["Mo", "3a", 0, 0, 0], ["Te", "3a", 0, 0, 0.2494], ["Te", "3a", 0, 0, 0.4174]], "relaxed_in": "r²SCAN+rVV10", "starting_structure": "a calculated one from the Alexandria database"}, "ground_state": {"method": "r²SCAN+rVV10", "program": "dft", "energy_above_hull_meV_per_atom": 0, "magnetic_order": "none"}, "notes_on_the_results": {"notes": ["The bands are r²SCAN's, corrected by a fit to HSE06's own levels at 62 k-points. Near the edges the fit misses a point that is left out of it by about 6 meV, on average.", "The bands have a gap of 1.18 eV, against a gap of 0.91 eV in r²SCAN with spin–orbit coupling.", "Within 0.3 eV of their bottom, the conduction bands have minima at a point near k = (0.21, 0.21, 0) (6 valleys, with one spin), at a point near k = (0.2, 0.19, 0.01) (6 valleys, with one spin, 0.06 eV higher), at a point near k = (0.33, 0.33, 0.41) (2 valleys, with one spin, 0.07 eV higher) and at a point near k = (0.33, 0.33, 0.28) (2 valleys, with one spin, 0.14 eV higher). Here k is in the reciprocal axes of the conventional cell. Valleys with a barrier of under 15 meV between them count as one. Where the coupling parts the spins, a valley that is named for a point may lie beside it.", "The undoped crystal's own electrons and holes change the coefficient by 10 μV/K or more up to 10¹⁸ per cm³ at 900 K, and the second set's often at heavier doping and lower temperature too. Those values hang on the gap, and on giving electrons and holes the same relaxation time.", "The undoped values hang on the gap, and the coefficient above all on the assumption that electrons and holes have the same relaxation time. At 600 K they hold only for a perfect crystal, since a real one's defects can outnumber so few carriers. At 600 K the coefficient can be tens of μV/K off, since the sums count no state over 18 kT from the Fermi level. At 300 K the gap is too wide for the sums to give them.", "The highest power factor is sought among the dopings of 10¹⁷ to 10²¹ per cm³ that give the coefficient the carriers' own sign, and leave the Fermi level within 0.5 eV of the gap. At 900 K it is still rising at one of those limits."]}, "run_times": {"this_property": ["r²SCAN single point, 2 runs (3 atoms): 6 s (196 k-points) and 7 s (578 k-points) on 4 vCPUs (AMD EPYC).", "r²SCAN single point with band energies, 2 runs (3 atoms, 196 k-points): 7 s (bands at 95 k-points) and 7 s (bands at 25 k-points) on 4 vCPUs (AMD EPYC).", "r²SCAN+SOC single point with band energies, 5 runs (3 atoms, 196 k-points): from 12 s (bands at 22 k-points) to 24 s (bands at 109 k-points) on 4 vCPUs (AMD EPYC), summing to 81 s.", "r²SCAN+SOC single point with band energies (3 atoms, 196 k-points, bands at 211 k-points): 12 s on 16 vCPUs (AMD EPYC).", "Gaussian-process model of a hybrid's correction to the bands, 3 runs: 1 to 2 s each on 4 vCPUs (Intel Xeon), summing to 5 s.", "HSE06+SOC single point with band energies, 2 runs (3 atoms, 100 k-points, light settings): 47 s (bands at 20 k-points) and 58 s (bands at 28 k-points) on 16 vCPUs.", "BoltzTraP2, band interpolation and Boltzmann transport (3 atoms, 12 bands, 389 irreducible k-points): 12 s on 4 vCPUs (Intel Xeon).", "BoltzTraP2, band interpolation and search for valleys (3 atoms, 12 bands, 389 irreducible k-points): 5 s on 4 vCPUs (Intel Xeon).", "Together these used 40 vCPU-minutes."]}}